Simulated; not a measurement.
{"formula": "MgZnAl3", "space_group": "P2_1/m", "property": "orbital make-up of the electronic states", "method": {"name": "r²SCAN, with Löwdin's projections of the states", "program": "our DFT code", "known_error": "In our tests on 61 crystals, our DFT code and VASP agreed within 0.05 eV on a centre and 1 point on a share nine times in ten, but another choice of orbitals often changes a share by 10 to 60% of itself, and typically moves a centre by 0.1 eV, or by 0.3 for an early metal's d and 0.7 for a metal's p."}, "notes": ["Our DFT code projects the states on free atoms' orbitals, made orthogonal by Löwdin's method, and our own script averages over energy, so counts and shares are approximate.", "A shell's centre is the mean energy of the middle 80% of its filled states, over all its element's atoms, and its marks are the means around their 10% and 90% points. Its count includes its share of the bonds, so a formally empty shell has one too.", "In our tests against measurement (in arXiv:1505.05245 and arXiv:2007.11150), r²SCAN put the d states of Zn and Cd 1.6 to 3.2 eV too high.", "Energies are from the Fermi level, and states are counted down to −17 eV. A shell may have gaps between its marks, so its centre is a mean and needn't be a level. Weight in a distant band can pull a mark far out, and the centre too.", "Densities of states are of both spins, and are converged to about 5%, except beside narrow peaks and in dips. Those at the Fermi level are averaged over about 0.1 eV, so beside a steep edge they take in its tail."], "caution": "Some of these results are doubtful; see the notes after them.", "values": {"filled_shells": {"Zn 3d": {"electrons_per_atom": 9.9, "centre_eV": -7.93, "lower_mark_eV": -8.1, "upper_mark_eV": -7.7}, "Al 3p": {"electrons_per_atom": 2.5, "centre_eV": -3.92, "lower_mark_eV": -8.1, "upper_mark_eV": -0.8}}, "states_at_the_fermi_level_per_eV_per_atom": 0.35, "mean_states_per_eV_per_atom_in_ranges_from_the_fermi_level": {"−1.5 to 0 eV": 0.33, "−0.3 to 0 eV": 0.34, "0 to 0.3 eV": 0.37, "0 to 1.5 eV": 0.38}, "shares_at_the_fermi_level_percent": {"Al 3p": 53, "Zn 3d": 1, "the rest": 46}, "states_at_the_fermi_level_per_eV_per_atom_of_its_element": {"Zn 3d": 0.013, "Al 3p": 0.31}}, "structure": {"cell": {"a": 5.156, "b": 5.466, "c": 6.382, "beta": 103.67}, "sites": [["Mg", "2e", 0.1545, 0.25, 0.187], ["Zn", "2e", 0.9011, 0.25, 0.7263], ["Al", "2e", 0.5955, 0.25, 0.984], ["Al", "4f", 0.2979, 0.0003, 0.6255]], "relaxed_in": "r²SCAN", "starting_structure": "a calculated one from the Alexandria database"}, "ground_state": {"method": "r²SCAN", "program": "our DFT code", "energy_above_hull_meV_per_atom": 106, "magnetic_order": "none"}, "notes_on_the_results": {"notes": ["Within 1.5 eV of the Fermi level the density of states, per eV and atom and averaged over about 0.1 eV, is highest (0.41) at the upper end of that range. Within 1.5 eV of the Fermi level it is lowest (0.28) at −0.75 eV.", "The rest of the states lies in shells that aren't named, such as most elements' outer s, or in no orbital, as between the atoms. At the Fermi level it is so large that the named shells are a poor description. Most metals' empty p shells aren't projected on, so their neighbours' counts and shares take in part of that weight."]}, "run_times": {"this_property": ["Our DFT code, r²SCAN single point with density of states (10 atoms, 294 k-points, 1,716-point k-mesh for the density of states): 20 s on 16 vCPUs (AMD EPYC)."]}}